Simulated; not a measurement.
{"formula": "AgCuAl2Te4", "space_group": "I-4", "property": "surface energy and band edges", "of": {"face": "(1 1 2)", "terminations": ["AgCuAl2, with Te at 0.78 Å beneath it as cut", "3 Te, with Te at 0.14 Å beneath it as cut"]}, "method": {"name": "r²SCAN+rVV10 on a slab", "program": "dft"}, "notes": ["The cut breaks 3.1 Al–Te (2.62 to 2.64 Å), 1.5 Ag–Te (2.75 Å) and 1.5 Cu–Te (2.58 Å) bonds per nm², for the two new faces together.", "The slab's two sides differ, so its energy and stress are their means, and any pair of numbers is in the order of the terminations.", "The slab is bare and stoichiometric. A learned potential (PET-OMat) chose its cut.", "The values leave out spin–orbit coupling.", "The remaining notes are on the crystal's structure and ground state.", "r²SCAN+rVV10 puts Cu's and Ag's filled d levels too high, so such a compound's gap is typically 0.6 to 1.1 eV too narrow, and can close.", "With spin–orbit coupling a gap in r²SCAN+rVV10 is usually too narrow, so it needn't be nearer the real one than the gap without."], "caution": "Some of these results are doubtful; see the notes after them.", "structure": {"cell": {"a": 6.16, "c": 12.05}, "sites": [["Ag", "2a", 0, 0, 0], ["Cu", "2c", 0, 0.5, 0.25], ["Al", "2b", 0, 0, 0.5], ["Al", "2d", 0, 0.5, 0.75], ["Te", "8g", 0.2372, 0.2445, 0.3692]], "relaxed_in": "r²SCAN+rVV10", "starting_structure": "a calculated one from the Open Quantum Materials Database", "slab": {"atoms": 40, "thickness_A": 17.6, "surface_cell": {"a": 7.43, "b": 8.71, "gamma": 90.0}}}, "values": {"mean_surface_energy_J_per_m2": null, "ionisation_energy_eV": null, "electron_affinity_eV": null}, "ground_state": {"method": "r²SCAN+rVV10", "program": "dft", "energy_above_hull_meV_per_atom": 7, "magnetic_order": "none"}, "notes_on_the_results": {"notes": ["As cut, the slab has an electric field inside, from a polar cut or from charge that passes between its sides, and it wasn't relaxed. Another termination of this face needn't have one. Such a field tilts a slab's levels, and makes its energy depend on its thickness. So its figures are unreliable, and none is given as a value."], "on_the_method": {"known_error": "None applies, since it gives no value."}}, "run_times": {"this_property": ["The learned potential PET-OMat, first guess at the structure, which DFT may not use (8 atoms): 9 s on 4 vCPUs (AMD EPYC).", "The learned potential PET-OMat, screening and relaxations of candidate slabs, 4 runs (at most 128 atoms): from 61 s (1 face) to 5.7 min (14 faces) on 16 vCPUs (AMD EPYC), summing to 9.4 min.", "r²SCAN+rVV10 single point, 17 runs: from 12 s (8 atoms, 160 k-points) to 2.9 min (40 atoms, 56 k-points, cell with vacuum) on 16 vCPUs (AMD EPYC), summing to 13 min.", "r²SCAN+rVV10 single point, 7 runs: from 14 s (8 atoms, 54 k-points) to 35 s (24 atoms, 4 k-points, cell with vacuum) on 4 vCPUs (AMD EPYC), summing to 2.8 min.", "r²SCAN+rVV10 relaxation in a fixed cell, 8 runs (cell with vacuum): from 29 s (24 atoms, 9 k-points, 4 steps) to 3.3 min (64 atoms, 8 k-points, 7 steps) on 16 vCPUs (AMD EPYC), summing to 8.2 min.", "r²SCAN+rVV10 single point with band energies, 4 runs (cell with vacuum): from 51 s (32 atoms, 12 k-points, bands at 20 k-points) to 3.7 min (64 atoms, 10 k-points, bands at 17 k-points) on 16 vCPUs (AMD EPYC), summing to 6.6 min.", "r²SCAN+rVV10 single point with band energies, 2 runs (8 atoms, bands at 1 k-point): 10 s (32 k-points) and 11 s (4×4×4 k-mesh) on 4 vCPUs (AMD EPYC).", "HSE06 single point with band energies (8 atoms, 4×4×4 k-mesh, bands at 2 k-points): 36 s on 16 vCPUs (AMD EPYC).", "HSE06 single point, 4 runs (cell with vacuum): from 4.7 min (24 atoms, 4 k-points) to 15 min (40 atoms, 3 k-points) on 16 vCPUs (AMD EPYC), summing to 35 min.", "Together these used 20 vCPU-hours.", "These runs were for 5 cuts of its faces together."]}}